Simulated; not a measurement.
{"formula": "Ba2PbB6O12", "space_group": "R-3", "property": "refractive index and optical absorption", "method": {"name": "r²SCAN with spin–orbit coupling, by independent particles, with the shift that would give HSE06's gap without the coupling, and without excitons, local fields or phonons", "program": "dft", "known_error": "In our tests it missed 15 measured gaps of compounds of Tl, Pb or Bi by 0.4 eV on average, mostly too low, and eight refractive indices were 4% too high."}, "notes": ["Each transition is smeared by 0.1 eV, which limits how well an onset is placed.", "The remaining notes are on the crystal's structure and ground state.", "The gap in r²SCAN is typically 20 to 30% too narrow, by our tests.", "With spin–orbit coupling a gap in r²SCAN is usually too narrow, so it needn't be nearer the real one than the gap without."], "structure": {"cell": {"a": 7.23, "c": 18.66}, "sites": [["Ba", "6c", 0, 0, 0.2033], ["Pb", "3a", 0, 0, 0], ["B", "18f", 0.0394, 0.2134, 0.5801], ["O", "18f", 0.0059, 0.2631, 0.9077], ["O", "18f", 0.0377, 0.2069, 0.4174]], "relaxed_in": "r²SCAN", "starting_structure": "a calculated one from the Materials Cloud three-dimensional crystals database, as copied in the data set Massive Atomic Diversity"}, "values": {"refractive_index_at_long_wavelengths": 1.72, "electronic_permittivity": 2.97, "refractive_index_at_589_nm": 1.75, "refractive_index_at_589_nm_by_polarisation": {"across c": 1.78, "along c": 1.7}, "birefringence_at_long_wavelengths": 0.075, "birefringence_at_589_nm": 0.079, "abbe_number": 41, "onset_of_direct_absorption_at_1_per_μm_eV": 5.15, "onset_above_band_gap_eV": 0.19, "onset_of_direct_absorption_at_10_per_μm_eV": 5.15, "direct_absorption_at_589_nm_per_μm": 0, "efficiency_of_an_ideal_solar_cell_0.5_μm_thick_by_direct_absorption_percent": 0.0}, "ground_state": {"method": "r²SCAN", "program": "dft", "energy_above_hull_meV_per_atom": 10, "magnetic_order": "none"}, "notes_on_the_results": {"notes": ["Every transition is moved up by 0.82 eV, which without the coupling would make the least direct gap 5.55 eV, as in HSE06. The coupling narrows r²SCAN's least direct gap by 0.39 eV, to 4.33 eV, which the shift makes 5.15 eV. It narrows r²SCAN's band gap by 0.39 eV, and the same change turns the 5.36 eV in HSE06 into 4.97 eV.", "All polarisations reach 1 per μm together, at 5.15 eV.", "Up to 12 eV, the mean ε₂, smoothed by 0.1 eV, has 6 peaks, of which the lowest in energy and the most prominent are 2.0 at 5.3 eV, 1.8 at 6.8 eV, 3.1 at 9.8 eV and 3.1 at 11.1 eV.", "Without the coupling, by the same functional and shift, absorption would reach 1 per μm at 5.55 eV, which is 0.19 eV above its band gap of 5.36 eV; the spread between polarisations would be 0.64 eV; the index at 589 nm would be 1.74; the Abbe number would be 45.8; a film's efficiency would be 0.0%."]}, "run_times": {"this_property": ["r²SCAN single point (21 atoms, 50 k-points): 9 s on 4 vCPUs (AMD EPYC).", "HSE06 single point with band energies (21 atoms, 25 k-points, bands at 3 k-points): 16 s on 16 vCPUs (AMD EPYC).", "r²SCAN+SOC single point with band energies (21 atoms, 50 k-points, with a search for the band edges over many further k-points): 15 s on 16 vCPUs (AMD EPYC).", "r²SCAN+SOC single point with independent-particle optics (21 atoms, 4×4×4 k-mesh, 12×12×12 k-mesh for the optics, 268 bands): 7.2 min on 16 vCPUs (AMD EPYC).", "r²SCAN single point with independent-particle optics (21 atoms, 4×4×4 k-mesh, 12×12×12 k-mesh for the optics, 134 bands): 56 s on 16 vCPUs (AMD EPYC).", "r²SCAN single point with independent-particle optics (21 atoms, 4×4×4 k-mesh, 134 bands, k·p interpolation between the k-points): 46 s on 4 vCPUs (AMD EPYC).", "Together these used 2.4 vCPU-hours."]}}